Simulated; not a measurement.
{"formula": "Na2ClF", "space_group": "P4/nmm", "property": "band gap", "method": {"name": "HSE06, without phonons or spin–orbit coupling, but for the values that name the coupling", "program": "dft"}, "values": {"band_gap_eV": 6.47, "gap_type": "indirect, but nearly direct", "valence_top_at": "Z", "conduction_bottom_at": "Γ", "least_direct_gap_eV": 6.48, "least_direct_gap_at": "Γ", "band_gap_with_spin_orbit_eV": 6.43}, "structure": {"origin_choice": 2, "cell": {"a": 4.159, "c": 8.354}, "sites": [["Na", "2a", 0.75, 0.25, 0], ["Na", "2c", 0.25, 0.25, 0.3475], ["Cl", "2c", 0.25, 0.25, 0.6754], ["F", "2c", 0.25, 0.25, 0.0855]], "relaxed_in": "r²SCAN", "starting_structure": "a calculated one from the Alexandria database"}, "ground_state": {"method": "r²SCAN", "program": "dft", "energy_above_hull_meV_per_atom": 51, "band_gap_eV": 5.81, "magnetic_order": "none"}, "notes_on_the_results": {"notes": ["The gap with spin–orbit coupling is HSE06's, less the 0.04 eV that the coupling takes from the gap in r²SCAN on this structure."], "on_the_method": {"known_error": "In our tests on 19 halides to which it gave over 6 eV, HSE06 was 2 eV narrower than the measured gap on average."}}, "run_times": {"this_property": ["HSE06 single point with band energies (8 atoms, 75 k-points, bands at 5 k-points): 14 s on 16 vCPUs (Intel Xeon).", "r²SCAN+SOC single point with band energies (8 atoms, 64 k-points, with a search for the band edges over many further k-points): 6 s on 16 vCPUs (Intel Xeon).", "Together these used 5.3 vCPU-minutes.", "Of these, the runs added for a study of the band edges with spin–orbit coupling (methods run: r²SCAN+SOC) used 96 vCPU-seconds.", "A calculation may also rest on runs that weren't added for it."]}}